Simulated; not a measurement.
{"formula": "W2O3I4", "space_group": "P2/m", "property": "magnetic ground state among collinear orders", "method": {"name": "r²SCAN+U+rVV10 (U = 3 eV on W)", "program": "dft", "known_error": "On oxides and halides with a U in our tests, it told rightly whether a magnet has a net moment or is an antiferromagnet in 158 of 184, missed measured ordered moments by 0.3 μB on average, and gave an order to 10 of 11 that really have none. Its competing phases and elements may have used any of our builds. Put on one zero, their energies agreed within 0.13 meV per atom in nine of ten, but about one magnetic run in fifty ended in another state."}, "notes": ["The moments are spins alone, and a site's is that within a sphere whose radius is about 0.4 of its atom's shortest bond. That holds only a third to three quarters of a 4d or 5d ion's spin.", "A label such as W1 counts that element's sites, in the structure's order.", "The values with spin–orbit coupling rest on a further run, with no atom moved and the spins started along c. All the others leave it out.", "The magnetic orders were compared without spin–orbit coupling, which is strong on W, and can change which is lowest.", "A U can give moments to a compound with one d electron that really has none, as it does the metal SrVO₃, and VO₂, whose ions really pair."], "caution": "Some of these results are doubtful; see the notes after them.", "values": {"magnetic_order": "antiferromagnetic", "kind_of_order_is_decided_in_this_method": true, "net_moment_μB_per_formula_unit": 0.0, "site_moments_μB": {"W1": [0.39, -0.39], "W2": [0.44, -0.44], "O2": [0.05, -0.05]}, "with_spin_orbit": {"sizes_of_spin_moments_μB": {"W": 0.41}}, "without_it_on_the_same_k_points": {"sizes_of_spin_moments_μB": {"W": 0.42}}, "list_of_orders": [{"order": "the ground state's order (spins opposed in none of the W1–W2 pairs at 3.81 Å, all of the W1–W1 pairs at 3.81 Å and none of the W1–W2 pairs at 8.23 Å)", "energy_meV_per_magnetic_atom": -10.3}, {"order": "spins opposed in none of the W1–W2 pairs at 3.81 Å, all of the W1–W1 pairs at 3.81 Å and all of the W1–W2 pairs at 8.23 Å", "energy_meV_per_magnetic_atom": -8.6}, {"order": "spins opposed in half of the W1–W2 pairs at 3.81 Å, all of the W1–W1 pairs at 3.81 Å and half of the W1–W2 pairs at 8.23 Å", "energy_meV_per_magnetic_atom": -2.2}, {"order": "parallel spins", "energy_meV_per_magnetic_atom": 0}, {"order": "spins opposed in all of the W1–W2 pairs at 3.81 Å, all of the W1–W1 pairs at 3.81 Å and none of the W1–W2 pairs at 8.23 Å", "energy_meV_per_magnetic_atom": 18.8}]}, "structure": {"cell": {"a": 7.614, "b": 3.81, "c": 8.823, "beta": 111.54}, "sites": [["W", "1a", 0, 0, 0], ["W", "1d", 0.5, 0, 0], ["O", "1b", 0, 0.5, 0], ["O", "2m", 0.2599, 0, 0.9996], ["I", "2m", 0.1406, 0, 0.3327], ["I", "2n", 0.3943, 0.5, 0.7492]], "relaxed_in": "r²SCAN+U+rVV10 (U = 3 eV on W)", "starting_structure": "a calculated one from the Open Quantum Materials Database"}, "ground_state": {"method": "r²SCAN+U+rVV10", "program": "dft", "energy_above_hull_meV_per_atom": 57}, "notes_on_the_results": {"notes": ["By their coarse meshes of k-points, the list's energies can be several meV off.", "The crystal's relaxation began in space group C2/m with 18 atoms in the primitive cell, and ended within 0.03 Å of the higher symmetry of space group P2/m.", "Spins are opposed in all of the W1–W1 pairs at 3.81 Å and in all of the W2–W2 pairs at 3.81 Å. The spins form alternating (010) layers, 3.8 Å apart. The pairs that O bridges at over 140° are W–O–W at 3.81 Å (180°), 1/3 opposed.", "This is the lowest state found from 23 collinear starts. The list's distances and energies, per W, are from rougher runs with fewer k-points, on one structure close to the final one. With the two compared states relaxed and with the full k-points, this state lies 8.7 meV per W below parallel spins. The list leaves out further states, from +0.4 up.", "The electrons with a U may settle in several states, and this is the lowest that a search found in this cell.", "A U works against bonds between atoms of Mo or W, and favours moments in their place. In our tests the U stretched the Mo–Mo pairs of four halides 0.6 to 0.7 Å beyond their measured lengths, which r²SCAN alone missed by 0.2 to 0.3. It stretched two other crystals' by 0.2, and left several as they were. In this crystal, atoms of Mo or W have moments, and their polyhedra share edges or faces. Not all such neighbours really bond. But if these do, their moments, their couplings and the gap may be false, and a form with shorter bonds may be more stable. An oxide may also seem much more stable than it is: of 36 with such moments, the U lowered the energy above the hull in 28, and by over 100 meV per atom in 11.", "The crystal comes out as a metal with its U, which suits insulators: a U favours moments, and an order of charges or orbitals that would open a gap can be missed.", "Spin–orbit coupling takes the ground state's density of states at the Fermi level from 0.08 to 0.10 per eV per atom."]}}